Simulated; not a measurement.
{"formula": "LuOI", "space_group": "P4/nmm", "property": "refractive index and optical absorption", "method": {"name": "r²SCAN+rVV10 by independent particles, moved to HSE06's gap, without excitons, local fields, phonons or spin–orbit coupling", "program": "dft", "known_error": "In our tests on 54 crystals with direct gaps over 1.2 eV, it missed the refractive index measured below the gap by 3% on average, while Abbe numbers were about a quarter too high, and absorption near the edge was often only half the measured."}, "notes": ["Local fields would lower the index and the absorption most for light polarised perpendicular to its layers. In our tests on four layered semiconductors, that index less the one within the layers was 0.2 to 0.6 too high, so a large birefringence may be half the real one, and a small one many times too small or of the wrong sign. If p, d or f levels of I form a band edge, spin–orbit coupling mixes them, which can brighten a weak or forbidden transition, though not one that parity forbids, and can shrink the spread between polarisations.", "r²SCAN puts lutetium's filled 4f level too high, so it may form the valence top here or mix into it, where a real crystal's doesn't.", "The remaining notes are on the crystal's structure and ground state.", "The gap in r²SCAN+rVV10 is typically 20 to 30% too narrow, by our tests.", "With spin–orbit coupling a gap in r²SCAN+rVV10 is usually too narrow, so it needn't be nearer the real one than the gap without."], "caution": "Some of these results are doubtful; see the notes after them.", "values": {"refractive_index_at_long_wavelengths": 2.17, "electronic_permittivity": 4.71, "refractive_index_at_589_nm": 2.23, "refractive_index_at_589_nm_by_polarisation": {"across c": 2.28, "along c": 2.13}, "birefringence_at_long_wavelengths": 0.133, "birefringence_at_589_nm": 0.151, "abbe_number": 27, "onset_of_direct_absorption_at_1_per_μm_eV": 4.94, "onset_above_band_gap_eV": 0.74, "onset_of_direct_absorption_at_10_per_μm_eV": 5.24, "direct_absorption_at_589_nm_per_μm": 0, "efficiency_of_an_ideal_solar_cell_0.5_μm_thick_by_direct_absorption_percent": 0.0}, "structure": {"origin_choice": 2, "cell": {"a": 3.842, "c": 9.159}, "sites": [["Lu", "2c", 0.25, 0.25, 0.116], ["O", "2a", 0.75, 0.25, 0], ["I", "2c", 0.25, 0.25, 0.6788]], "relaxed_in": "r²SCAN+rVV10", "starting_structure": "a measured one from the Crystallography Open Database"}, "ground_state": {"method": "r²SCAN+rVV10", "program": "dft", "energy_above_hull_meV_per_atom": 0, "magnetic_order": "none"}, "notes_on_the_results": {"notes": ["Every transition is moved up by 0.56 eV, which makes the least direct gap 4.57 eV, as in HSE06. The band gap in HSE06 is 4.20 eV, and without phonons nothing is absorbed between the two.", "The transition across r²SCAN+rVV10's least direct gap, at Γ, is forbidden or nearly so: its Kane energy 2|p|²/m is under 0.01 eV. The first transition at that point whose mean Kane energy is 1 eV or more lies 0.44 eV higher.", "Direct absorption that is under 1 per μm, but can still matter in a thick piece, begins at the least direct gap of 4.57 eV.", "Some polarisation reaches 1 per μm at 4.90 eV, and at 5.24 eV all of them do, a spread of 0.34 eV. By axis, it is first reached at 4.90 eV across c and 5.24 eV along c.", "Up to 12 eV, the mean ε₂, smoothed, has peaks of 7.4 at 6.1 eV and 11 at 7.4 eV.", "Spin–orbit coupling, which is left out, narrows the least direct gap by 0.40 eV, and may move the onsets by as much.", "The onsets share the error of HSE06's gap. In our tests on crystals other than halides to which it gave 4 to 6 eV, HSE06 missed 14 measured band gaps by 0.4 eV on average, nearly always too narrow, and 28 edges of absorption by as much, either way."]}, "run_times": {"this_property": ["HSE06 single point with band energies (6 atoms, 36 k-points, bands at 4 k-points): 12 s on 16 vCPUs (AMD EPYC).", "r²SCAN+rVV10 single point with independent-particle optics, 2 runs (6 atoms, 128 k-points): 17 s (1 k-point for the optics, 24 empty bands) and 56 s (36 empty bands) on 4 vCPUs (AMD EPYC).", "Together these used 8.1 vCPU-minutes."]}}